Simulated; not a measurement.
{"material": "amorphous As₁₉Si₁₈Sb₅Se₅₈", "nominal_atomic_percent": {"As": 19.0, "Sb": 5.0, "Se": 58.0, "Si": 18.0}, "how_its_cells_were_made": "A learned potential (a NEP) cooled 6 melts of about 100 atoms (starting temperature 1200 K) at 0.7 K/ps, under 0.3 GPa, and another, PET-MAD, annealed them. VASP, in r²SCAN+rVV10 without spin, then relaxed each glass's atoms and volume at 0 K. The melts were cooled under a load, which was chosen to bring six trial glasses near their measured densities. So fast a quench leaves more disorder than a real glass has, and the composition may really crystallise or unmix.", "cell": "Number 1 of 6. One cell's values scatter about the glass's.", "atoms_in_the_cell": {"As": 19, "Sb": 5, "Se": 58, "Si": 18}, "structure": {"method": "A learned potential's quench, last relaxed in r²SCAN+rVV10 by our DFT code.", "cubic_cell_side_angstrom": 14.554, "positions_angstrom": {"As": [[5.86, 14.23, 11.83], [1.68, 10.84, 13.55], [6.68, 5.76, 1.03], [12.45, 6.51, 1.96], [12.47, 9.78, 1.48], [9.84, 0.49, 9.88], [7.77, 6.32, 11.17], [5.31, 12.36, 13.34], [8.06, 14.54, 12.9], [10.87, 3.62, 0.68], [5.51, 13.69, 9.46], [11.85, 1.52, 8.88], [0.31, 6.2, 7.34], [0.31, 9.42, 1.99], [1.86, 10.52, 11.04], [8.69, 9.66, 1.94], [5.77, 2.69, 13.84], [6.81, 13.69, 0.4], [2.0, 3.11, 4.96]], "Sb": [[12.66, 12.37, 0.7], [14.53, 1.83, 0.4], [5.75, 11.0, 10.05], [11.29, 10.43, 3.8], [7.86, 14.1, 6.68]], "Se": [[7.53, 1.89, 7.77], [8.02, 11.02, 3.75], [3.13, 9.03, 14.22], [3.01, 12.87, 13.8], [4.31, 13.5, 6.47], [0.02, 0.39, 12.7], [0.11, 13.23, 2.16], [9.15, 11.28, 0.11], [8.01, 2.33, 13.09], [8.96, 6.0, 1.89], [13.13, 11.62, 5.19], [11.25, 9.93, 8.91], [11.13, 13.44, 2.54], [14.39, 7.49, 13.4], [6.98, 4.25, 10.22], [12.08, 2.89, 10.9], [3.14, 5.52, 13.03], [8.87, 4.56, 5.27], [4.28, 3.22, 5.75], [2.57, 2.58, 0.69], [0.35, 8.55, 4.21], [9.43, 2.32, 2.13], [3.34, 4.65, 9.17], [5.54, 7.5, 2.24], [4.47, 10.23, 4.69], [10.42, 8.62, 12.52], [5.58, 7.34, 10.8], [0.09, 8.63, 7.5], [3.14, 13.99, 9.93], [2.26, 6.3, 5.88], [6.72, 10.59, 7.65], [0.88, 2.57, 7.09], [13.36, 5.41, 5.61], [12.64, 7.01, 10.27], [8.24, 11.28, 11.05], [2.16, 0.72, 4.37], [6.12, 4.09, 2.69], [13.05, 0.76, 5.08], [0.51, 13.34, 7.39], [11.03, 3.34, 7.52], [5.74, 13.82, 3.69], [9.65, 13.19, 8.37], [5.8, 6.26, 7.18], [5.04, 10.95, 1.41], [12.51, 4.12, 2.41], [14.03, 10.72, 10.62], [14.26, 4.09, 13.65], [9.41, 0.77, 4.98], [8.93, 7.2, 9.23], [4.62, 1.67, 12.01], [11.58, 1.34, 14.4], [1.7, 5.88, 1.88], [2.21, 8.16, 10.71], [3.07, 10.67, 8.1], [11.22, 8.18, 5.08], [6.77, 8.67, 13.51], [11.49, 13.82, 11.25], [5.61, 1.06, 1.04]], "Si": [[4.76, 11.24, 6.67], [8.39, 4.12, 3.08], [13.05, 13.41, 3.8], [5.82, 11.67, 3.45], [2.68, 12.96, 7.97], [6.49, 9.23, 1.15], [5.4, 5.62, 9.33], [1.73, 4.54, 0.02], [0.58, 0.61, 5.99], [12.46, 1.08, 12.24], [8.57, 9.96, 12.88], [13.3, 8.98, 9.32], [2.06, 7.53, 12.89], [10.66, 8.2, 10.27], [9.23, 2.55, 6.36], [3.86, 5.09, 6.98], [0.03, 7.23, 1.14], [13.05, 7.19, 4.2]]}}, "density": {"method": "The volume that VASP's r²SCAN+rVV10 gave after the learned potential's quench.", "known_error": "It was about 4% under the measured density in 32 chalcogenide glasses and films.", "g_per_cm3": 3.83}, "thermal_conductivity": {"method": "Calculated by the harmonic theory of Allen and Feldman, in r²SCAN+rVV10 without spin, by our plane-wave PAW DFT code. That relaxed the cell's atoms again at its volume, to 0.003 eV/Å, and found its force constants by perturbation theory, at 300 eV and Γ. They were interpolated to 4×4×4 wavevectors, with the long-ranged forces of the Born charges. A mode's diffusivity sums its couplings to the others by the heat flux, and we gave that sum's delta function a Gaussian's standard deviation of 0.45 meV, which is four spacings of the lower half of the modes. The modes have Bose–Einstein statistics, and the structure is frozen at every temperature. Anharmonicity, the long free paths of sound waves, any electrons' heat and a film's interfaces are left out.", "known_error": "It usually reads low, and it failed its check on changes. For about 35 chalcogenide glasses and films at room temperature, it gave a median of about 0.75 of the measured value, and 0.6 to 1.15 for eight in ten. Most bulk selenides read about 0.7, as did Ge₂Sb₂Te₅, the best-measured film, while one laboratory's films and two Te-rich glasses mostly read high. It followed the changes among bulk Ge–Ga–Se glasses, but among like tellurides it did worse than assuming none. Other temperatures are unchecked, and many such glasses soften or crystallise below 600 K.", "at_300_k_w_per_m_k": 0.13, "along_x_y_and_z_at_300_k_w_per_m_k": [0.124, 0.117, 0.149], "by_temperature_w_per_m_k": {"100 K": 0.114, "150 K": 0.122, "200 K": 0.126, "250 K": 0.128, "300 K": 0.13, "400 K": 0.131, "500 K": 0.132, "600 K": 0.133}}, "dielectric_response": {"method": "Perturbation theory in r²SCAN+rVV10 by our DFT code, on one shifted k-point, with the ions' part from the harmonic modes at Γ. One soft mode can dominate that part in a cell.", "known_error": "These weren't checked against measurements, and defect levels in a quenched cell's gap can inflate them. In 99 chalcogenide cells the electronic constant was a median 6% above that of a method in VASP, and the static one 9%.", "electronic_dielectric_constant": 6.03, "static_dielectric_constant": 8.5, "mean_born_charges_e": {"As": 0.91, "Sb": 2.28, "Se": -1.2, "Si": 2.28}}, "run_times": ["r²SCAN+rVV10 relaxation, perturbation theory with a field and Allen–Feldman sums in our DFT code (100 atoms): 938 s on 16 vCPUs (AMD EPYC)."]}